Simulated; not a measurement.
{"formula": "Sr2SnSb2", "space_group": "P4/mbm", "property": "Mössbauer parameters", "of": {"nucleus": "119Sn"}, "method": {"name": "r²SCAN+rVV10", "program": "dft", "known_error": "In our tests its isomer shifts missed 27 measured ones by 0.12 mm/s on average, and its splittings were typically a quarter off, and too large for tin(II)."}, "notes": ["The parameters are for atoms at rest. Velocities are for the γ ray of 23.87 keV. The splitting has the sign of eQVzz, for the excited level's tabulated quadrupole moment Q of −132 mb (Stone, IAEA, INDC(NDS)-0833, 2021).", "The isomer shift is against CaSnO₃ or SnO₂, from the density at the nucleus by a straight line that is fitted to the measured shifts of 27 sites. How well it ranks similar crystals hasn't been tested.", "Spin–orbit coupling is left out, which can move the gradients at and beside Sn and Sb. In our tests it moved some heavy elements' by next to nothing, and Bi's in Bi₂Se₃ by over half."], "values": {"sites": {"Sn": {"isomer_shift_mm_per_s": 2.79, "quadrupole_splitting_mm_per_s": 1.92, "Vzz_1e21_V_per_m2": -23.2, "asymmetry": 0, "Vzz_axis": "along c"}}}, "structure": {"cell": {"a": 8.274, "c": 4.717}, "sites": [["Sr", "4g", 0.1753, 0.6753, 0], ["Sn", "2b", 0, 0, 0.5], ["Sb", "4h", 0.3724, 0.8724, 0.5]], "relaxed_in": "r²SCAN+rVV10", "starting_structure": "a calculated one from the Alexandria database"}, "ground_state": {"method": "r²SCAN+rVV10", "program": "dft", "energy_above_hull_meV_per_atom": 110, "magnetic_order": "none"}, "notes_on_the_results": {"notes": ["By Löwdin's projections, Sn's valence shell holds 1.64 s and 2.48 p electrons, of which the p orbital along the axis of Vzz holds 1.07 electrons, and the two across it 0.71 each on average. These counts move charge from anions to cations, so they compare only between sites with like neighbours, and to about 0.03 electron. In our tests such counts followed large changes of a gradient, but not always those of about 10%. In a few test crystals an s electron was worth about +3.6 mm/s of shift, and a p electron −0.4."]}, "run_times": {"this_property": ["r²SCAN+rVV10 single point with electric field gradients, 2 runs (10 atoms): 13 s (576 k-points) and 23 s (1,176 k-points) on 16 vCPUs (AMD EPYC).", "r²SCAN+rVV10 single point (10 atoms, 252 k-points): 42 s on 4 vCPUs (AMD EPYC).", "Together these used 12 vCPU-minutes."]}}